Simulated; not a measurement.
{"formula": "Se2O5", "space_group": "P2_1/c", "property": "point defect", "of": {"defect": "Cl on O's site", "site": ["O", "4e", 0.2082, 0.6098, 0.8777]}, "method": {"name": "r²SCAN+rVV10 supercell at one k-point, searched from several starting structures in PBEsol, corrected for its size, and set against HSE06's band edges", "program": "VASP 6.6.1, with our DFT code for the band edges and the permittivity, and pydefect 0.10.1 for the correction", "known_error": "Twenty donors' levels were 0.15 eV from measured ones on average, but the seven deeper than 0.1 eV were 0.4 off and the worst 1.4; formation energies were 0.5 eV off for Schottky and Frenkel pairs, nearly all in halides, and a like calculation of neutral oxygen vacancies was 0.8 eV off."}, "notes": ["Only the nearest neighbours are listed, so longer bonds may be left out.", "The remaining notes are on the crystal's structure and ground state.", "The gap in r²SCAN+rVV10 is typically 20 to 30% too narrow, by our tests."], "caution": "Some of these results are doubtful; see the notes after them.", "values": {"stable_charges": null, "transition_levels": null, "formation_energy_with_fermi_level_at_valence_band_top_eV": null, "formation_energy_with_fermi_level_in_mid_gap_eV": null}, "structure": {"cell": {"a": 4.494, "b": 6.956, "c": 13.59, "beta": 92.37}, "sites": [["Se", "4e", 0.0015, 0.2033, 0.1291], ["Se", "4e", 0.1483, 0.2483, 0.8618], ["O", "4e", 0.2082, 0.6098, 0.8777], ["O", "4e", 0.2073, 0.154, 0.0384], ["O", "4e", 0.2062, 0.7567, 0.6408], ["O", "4e", 0.2332, 0.5167, 0.3446], ["O", "4e", 0.2476, 0.2103, 0.2294]], "relaxed_in": "r²SCAN+rVV10", "starting_structure": "a measured one from the Crystallography Open Database"}, "ground_state": {"method": "r²SCAN+rVV10", "program": "our DFT code", "energy_above_hull_meV_per_atom": 80, "magnetic_order": "none"}, "notes_on_the_results": {"notes": ["Charges from +1 to −1 were calculated, in a supercell of 112 atoms whose images lie 11.4 Å apart. There, at one mean-value k-point, away from Γ, VASP relaxed 13 defect structures with PBEsol, and then, with r²SCAN+rVV10, the best at each charge that the defect held. A relaxation stops, often at its first step in the second functional, once it is predicted to gain under 4 meV more in the first or 8 meV in the second, and that gain is counted. One that runs out of steps may have up to 50 meV left. The size correction (after Kumagai and Oba) uses a static permittivity of 3.0 to 14.2 by axis. Of three sites it is on the one that is lowest at a charge of +1, by 0.16 and 0.30 eV in PBEsol. Its other charges were started only there, and on another site its levels may differ. Of the five sites that O has, only three were calculated.", "The band edges are HSE06's, by our DFT code, 4.7 eV apart. Aligned by the mean electrostatic potential, HSE06's valence-band top lies 0.59 eV below r²SCAN+rVV10's, and its conduction-band bottom 0.46 eV above r²SCAN+rVV10's, whose gap is 3.63 eV with the supercell's settings. Unless it is said below, a deep level stays put while those edges move, so its depth changes by that edge's shift.", "The defect's levels aren't settled, since at a charge of 0 a run didn't finish or didn't settle.", "The study goes on without counting those runs of the defect, so none of the numbers below is settled. As the Fermi level rises through the gap, the defect's charge goes from +1 to 0, then −1. (+1/0) isn't settled: it comes out 1.84 eV above the valence-band top and 2.84 eV below the conduction-band bottom, but would move towards the trapped hole's level by as much as that one is too deep. The crossing (+1/−1) doesn't depend on that, and lies 2.06 eV above the valence-band top. (0/−1) lies 2.28 eV above the valence-band top and 2.39 eV below the conduction-band bottom: its hole traps itself on a single Cl (one with 1 Se neighbour). That comes from the closed shell's own orbital, counted from the band edge, which avoids the self-interaction that spreads such a carrier. This level moves with that edge, so HSE06's shift is no part of its depth.", "At a charge of +1, it has 1 O at 1.68 Å, where O had 1 Se at 1.61 Å (of which 1 Se is now 2.97 Å away), and lies 0.9 Å off the site, and 2 O atoms have moved 0.9 to 1.0 Å towards the defect's site. At a charge of −1, it has 1 Se at 2.24 Å, where O had 1 Se at 1.61 Å (of which 1 Se is now 3.56 Å away), and lies 0.9 Å off the site, and one Se atom has moved 1.2 Å away from the defect's site. At a charge of 0 the defect has the trapped hole. 61% of its orbital is on one Cl, with 23% on one O nearby. The Cl's bond to Se, of 2.24 Å, lengthens by 0.35 Å. Two other bonds of 2.02 to 2.34 Å, each between one O and one Se, shorten by between 0.16 and 0.32 Å. Farther out, one O at 3.14 Å moves most, by 0.55 Å inwards.", "Formation energy, not settled: 1.63 eV with the Fermi level in mid-gap (−0.16 eV at the valence-band top and −0.71 eV at the conduction-band bottom), with chemical potentials, counted from the elements at 0 K, of −1.20 eV for Cl and 0.00 eV for O, in equilibrium with Cl₂ gas at 1000 K and 1 bar. By these energies the crystal can't form from O₂ at 1000 K and 1 bar (−1.10 eV for O), so, of the growths that its competing phases allow, the one that needs the least of that gas is taken, whether or not it is the best. Where the energy is below zero, the defect would form until it had moved the Fermi level. These energies put the crystal 71 meV per atom above its competing phases of other formulas, so it is taken as level with them, which narrows the chemical potentials' range or fixes them.", "At a charge of 0 the defect can capture an electron from the conduction-band bottom, which frees 2.39 eV. Its luminescence isn't settled, since its levels aren't, so these numbers are only for information. The atoms then move, by 6.5 amu^½ Å in mass-weighted distance, and give 1.36 eV to phonons, so the emission peaks at 1.04 eV. Of that relaxation, 0.32 eV is the correction for the cell's size, mostly for the ions' polarisation beyond it. The motion and its forces are only those within the cell. By the forces that set off that motion, the phonons' mean energy is 46 meV, and so the Huang–Rhys factor is 29. That makes the band 0.59 eV wide at half its height in the cold, and 0.70 eV at 300 K. The two states' parabolas cross 0.20 eV up, which is the classical barrier to capture without light. Any error in HSE06's gap passes into these energies.", "At a charge of 0 at least one starting structure didn't settle, or rearranged the whole cell, and is left out.", "The remaining notes are on the crystal's structure and ground state.", "Learned potentials relaxed some other structures of this formula and put them higher, and DFT didn't calculate them, so one may still be lower."]}, "run_times": {"this_property": ["Our DFT code, r²SCAN single point, 2 runs (28 atoms): 18 s (24 k-points) and 27 s (96 k-points) on 4 vCPUs (Intel Xeon 6975P-C).", "Our DFT code, r²SCAN single point with band energies (28 atoms, 24 k-points, bands at 59 k-points): 3 s on one H100 GPU.", "Our DFT code, r²SCAN single point with band energies, 4 runs (28 atoms): from 24 s (24 k-points, bands at 23 k-points) to 48 s (70 k-points, bands at 4 k-points) on 4 vCPUs (Intel Xeon), summing to 2.4 min.", "Our DFT code, HSE06 single point with band energies (28 atoms, 18 k-points, bands at 4 k-points): 2.5 min on 16 vCPUs (AMD EPYC).", "Our DFT code, r²SCAN DFPT Γ-point phonons, permittivity and Born charges with their ground state (28 atoms, 24 k-points, further k-points of its own for the field's response): 80 s on 16 vCPUs (AMD EPYC).", "pydefect, finite-size charge corrections, 27 runs: 2 to 9 s each on 4 vCPUs, summing to 1.8 min.", "Its runs, timed or not, include those on the perfect crystal, and any on an element, but not those behind its hull of competing phases."]}}